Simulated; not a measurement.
{"formula": "Sr2Ca6Ir", "space_group": "Fm-3m", "property": "Mössbauer parameters", "of": {"nucleus": "193Ir"}, "method": {"name": "r²SCAN", "program": "dft", "known_error": "In our tests its isomer shifts missed 7 measured ones by 0.12 mm/s on average, of a range of 2.5, but none was in an alloy."}, "notes": ["The parameters are for atoms at rest. They are calculated with harder PAW data than usual. Velocities are for the γ ray of 73 keV.", "The isomer shift is against Ir metal, from the density at the nucleus by a straight line that is fitted to the measured shifts of 7 sites. So few sites make the known error itself unsure, and five of them are complex ions, which we calculated in salts of our own choice.", "The values leave out spin–orbit coupling."], "caution": "The crystal's structure or ground state is in some doubt; see the notes after the results.", "structure": {"cell": {"a": 11.437}, "sites": [["Sr", "8c", 0.25, 0.25, 0.25], ["Ca", "24e", 0.2421, 0, 0], ["Ir", "4a", 0, 0, 0]], "relaxed_in": "r²SCAN", "starting_structure": "a calculated one from the Alexandria database"}, "values": {"sites": {"Ir": {"isomer_shift_mm_per_s": 2.9, "quadrupole_splitting_mm_per_s": 0}}}, "ground_state": {"method": "r²SCAN", "program": "dft", "energy_above_hull_meV_per_atom": 17, "magnetic_order": "none", "kind_of_order_is_decided_in_this_method": false}, "notes_on_the_results": {"notes": ["By Löwdin's projections, Ir's d orbitals hold 8.40 electrons. These counts move charge from anions to cations, so they compare only between sites with like neighbours, and to about 0.03 electron.", "The remaining notes are on the crystal's structure and ground state.", "The magnetic order is undecided, since the runs disagree on how the lowest states rank."]}, "run_times": {"this_property": ["r²SCAN single point with electric field gradients, 2 runs (9 atoms, 800 eV cutoff): 27 s (8×8×8 k-mesh) and 63 s (10×10×10 k-mesh) on 4 vCPUs (AMD EPYC).", "r²SCAN single point (9 atoms, 6×6×6 k-mesh): 16 s on 4 vCPUs (AMD EPYC).", "Together these used 7.1 vCPU-minutes."]}}